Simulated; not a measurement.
{"formula": "Ni4PdSe8", "space_group": "C2/m", "property": "electric field gradients and quadrupole couplings", "method": {"name": "r²SCAN", "program": "our DFT code", "known_error": "In our tests on 74 crystals, 83 quadrupole couplings of various elements lay typically 10% from the measured ones, and within 25% four times in five, though small ones can be far off."}, "notes": ["The gradients are for atoms at rest. Vzz is the tensor's principal value of largest size. A coupling is the size of eQVzz/h, for the isotope's tabulated quadrupole moment Q (Stone, IAEA, INDC(NDS)-0833, 2021). A site's number counts its element's sites in the structure's order."], "caution": "Some of these results are doubtful; see the notes after them.", "structure": {"cell": {"a": 11.122, "b": 7.123, "c": 8.254, "beta": 131.43}, "sites": [["Ni", "4g", 0, 0.2611, 0], ["Ni", "4i", 0.2595, 0, 0.5075], ["Pd", "2c", 0, 0, 0.5], ["Se", "4i", 0.0221, 0, 0.8338], ["Se", "4i", 0.4691, 0, 0.1694], ["Se", "8j", 0.222, 0.2518, 0.6712]], "relaxed_in": "r²SCAN", "starting_structure": "a calculated one from the Alexandria database"}, "values": {"sites": {"Ni1": {"Vzz_1e21_V_per_m2": 0.3, "asymmetry": 0.05, "Vzz_axis": "at 66° to its shortest bond (to Se)", "isotope": "61Ni", "quadrupole_coupling_size_MHz": 1.17, "highest_NQR_line_MHz": 0.585}, "Ni2": {"Vzz_1e21_V_per_m2": 0.53, "asymmetry": 0.83, "Vzz_axis": "at 63° to its shortest bond (to Se)", "isotope": "61Ni", "quadrupole_coupling_size_MHz": 2.08, "highest_NQR_line_MHz": 1.15}, "Pd": {"Vzz_1e21_V_per_m2": null}, "Se1": {"Vzz_1e21_V_per_m2": 10.6, "asymmetry": 0.29}, "Se2": {"Vzz_1e21_V_per_m2": -5.65, "asymmetry": 0.87}, "Se3": {"Vzz_1e21_V_per_m2": 10.0, "asymmetry": 0.22}}}, "ground_state": {"method": "r²SCAN", "program": "our DFT code", "energy_above_hull_meV_per_atom": 26, "magnetic_order": "none"}, "notes_on_the_results": {"notes": ["In 10²¹ V/m², Vzz comes out as −3.0 (asymmetry 0.36) at Pd. That isn't given as a value, since it's what is left of large parts that cancel, on which our codes have disagreed.", "At Ni1, a coarser mesh of k-points changes the gradient by 21%.", "At Ni2, a coarser mesh of k-points changes the gradient by 13%.", "By Löwdin's projections, Ni1's d orbitals hold 8.70 electrons, and dxy + dx²−y² − (dxz + dyz)/2 − dz² is −0.04, with z along the axis of Vzz; Ni2's d orbitals hold 8.70 electrons, and dxy + dx²−y² − (dxz + dyz)/2 − dz² is −0.04, with z along the axis of Vzz. These counts move charge from anions to cations, so they compare only between sites with like neighbours, and to about 0.03 electron. A positive imbalance makes Vzz more positive, but uneven p orbitals, which aren't counted, often outweigh it.", "The gradient at Ni1 and Ni2 is less sure than the known error says. In our repeats of gradients over 0.3 × 10²¹ V/m² that passed our other checks, our DFT code's and VASP's sizes differed by over a quarter at 17 of 48 sites of Ni and 12 of 44 of Ir, against 4% of all others.", "At Se1, Se2 and Se3, a coarser mesh of k-points may change the gradient by up to a quarter, or by 0.04 × 10²¹ V/m² where it is small.", "Where the asymmetry is near 1, Vzz's sign and axis say little."]}, "run_times": {"this_property": ["Our DFT code, r²SCAN single point with electric field gradients, 2 runs (13 atoms): 38 s (360 k-points) and 46 s (800 k-points) on 16 vCPUs (Intel Xeon).", "Our DFT code, r²SCAN single point (13 atoms, 360 k-points): 35 s on 16 vCPUs (Intel Xeon).", "Together these used 32 vCPU-minutes."]}}